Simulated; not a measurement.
{"formula": "BaPdAgSb2", "space_group": "I-4m2", "property": "optical response and colour of a metal", "method": {"name": "r²SCAN+rVV10", "program": "dft", "known_error": "In our tests on 21 metals, its reflectance near 633 nm missed the measured one by 4 percentage points in the median, but by 19 to 28 in copper, TiN and AuAl₂, and in an earlier test by 38 in VN."}, "notes": ["The spectrum is that of independent particles, without local fields or spin–orbit coupling. The free electrons' damping isn't calculated, but taken as 0.1 eV. The transitions between bands are smeared by 0.1 eV, and their lifetimes, which would smooth peaks and dips, are left out.", "A reflectance is a flat surface's at normal incidence, and the colour is that of its mirror reflection in daylight. They and ε are means over polarisations. The film is free-standing and has that mean ε, and the sunlight is AM1.5G. The sphere is far smaller than the wavelength, and a value for a range is a mean over photon energy.", "r²SCAN+rVV10 puts the filled d bands of Ag too high, so any transitions from them begin too low, in a true metal by some tenths of an eV.", "The lowest plasmon is taken as the first energy at which ε₁ rises through zero with an ε₂ under 2, or under 5 if that zero is sharp. The strongest peak of energy loss can lie far higher. Over 8 eV ε₁ often grazes zero, so the plasmon can be many eV wide, and another zero could have counted. Its energy hasn't been tested against measurement."], "structure": {"cell": {"a": 4.74, "c": 11.392}, "sites": [["Ba", "2a", 0, 0, 0], ["Pd", "2c", 0, 0.5, 0.25], ["Ag", "2d", 0, 0.5, 0.75], ["Sb", "4e", 0, 0, 0.3726]], "relaxed_in": "r²SCAN+rVV10", "starting_structure": "a calculated one from the Alexandria database"}, "values": {"unscreened_plasma_energy_of_free_electrons_eV": 4.03, "polarisation_of_plasmon_and_onset": "none, as they are those of the mean ε", "lowest_plasmon_eV": 11.95, "interband_onset_eV": null, "reflectance_percent": {"450 nm": 47, "550 nm": 46, "633 nm": 44, "650 nm": 44}, "permittivity_at_633_nm": {"ε1": 1.0, "ε2": 12}, "interband_ε2": {"0.5 eV": 21, "0.75 eV": 11, "1 eV": 11, "1.25 eV": 21, "1.5 eV": 17, "2 eV": 11, "3 eV": 8.4, "5 eV": 6.3}, "colour_CIELAB": {"L*": 73, "a*": -1, "b*": -1, "C*": 2}, "sunlight_absorbed_by_an_opaque_piece_percent": 52, "daylight_through_a_10_nm_film_percent": 37, "width_of_hyperbolic_range_eV": 0.0, "absorption_of_a_small_sphere_in_water_um2_per_um3": {"400 to 700 nm": 19, "700 to 1350 nm": 8.4}, "mean_interband_ε2_from_800_to_2500_nm": 16}, "ground_state": {"method": "r²SCAN+rVV10", "program": "dft", "energy_above_hull_meV_per_atom": 64, "magnetic_order": "none"}, "notes_on_the_results": {"notes": ["The mean ε₁ first rises through zero at 0.91 eV, but with an ε₂ of 9.7 that is too damped to count as a plasmon. The lowest zero that is sharp, or has little loss, is the plasmon at 11.95 eV.", "Up to 8 eV, the mean ε₂ of the transitions between bands has local peaks of 22 at 0.5 eV and 21 at 1.2 eV. It is already over 1 at 0.3 eV, the lowest energy that is looked at, so no onset is given. A clear window, in which it stays under 1 just above the plasmon, is looked for only where the plasmon lies under 5 eV.", "At 633 nm, by axis, ε is 6.6 + 8.6i across c and −10 + 18i along c. Depending on the polarisation, it reflects 33% across c and 65% along c, a contrast of 32 points.", "Between 0.5 and 5 eV, a small sphere of it in water absorbs with its most prominent peak at 3.02 eV, where its cross-section for each volume is 38 μm² per μm³ and ε is −2.6 + 4.5i for the polarisation that absorbs most. By 5 eV that cross-section has risen further, to 65. The sphere's plasmon needs ε₁ near −3.5 and a small ε₂.", "From 1.26 eV to 3.27 eV, ε₁ is negative for one polarisation and positive for another, and that is the widest of several such stretches. But to count as hyperbolic it has to be larger in size than ε₂ in both, and no such range is 0.05 eV wide. Within that stretch it comes nearest at 2.04 eV, where ε is 7.3 + 8.6i across c and −9.4 + 16i along c.", "The remaining notes are on the crystal's structure and ground state.", "The crystal lies 64 meV per atom above another structure of this formula, one from OQMD in space group P4/nmm."]}, "run_times": {"this_property": ["r²SCAN+rVV10 single point with independent-particle optics (5 atoms, 512 k-points, 85 bands, k·p interpolation between the k-points): 75 s on 4 vCPUs (Intel Xeon)."]}}